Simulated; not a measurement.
{"molecule": "YCl3(NMe3)", "what": "The cross section and rate for the ionisation of trichloro(trimethylamine)yttrium by electrons, with its polarisability, in the gas", "formula": "C3H9Cl3NY", "ligands": {"NMe3": "trimethylamine"}, "about": "Each species is calculated as one molecule in vacuum, in its lowest form found. Molecules are chosen to fill series, and some have never been made.", "series": ["The ions of MCl3(NMe3), in the gas", "The ions of YCl3L (L neutral), in the gas"], "method": {"structure": "The lowest form found of the neutral, a singlet, from starts that the learned potential OrbMol-v2 proposed. It was relaxed in ωB97X-D3(BJ), in PySCF.", "cross_section": "The binary-encounter-Bethe (BEB) model of Kim and Rudd (Phys. Rev. A 50, 3954), a formula with no fitted constant, on the binding and kinetic energies of Hartree–Fock orbitals from PySCF 2.15.1. Those are in def2-TZVP. The level with the largest share (95%) of the orbital that ωB97X-D3(BJ)'s ion lacks is moved to ωB97M-V's vertical ionisation energy, as is any that lies above that, and the others keep Hartree–Fock's energies, which are often too deep. The rates depend strongly on those levels, so they're rougher than the peak. It's the total over all the ions that a collision gives, but leaves out excitation followed by autoionisation. Orbitals of like energies are listed together. Atoms beyond Ne have that basis uncontracted, and SBKJC core potentials, after Huo and Kim (Chem. Phys. Lett. 319, 576). Ionisation from those cores is left out.", "on_G₀W₀'s_levels": "The same sum, on ωB97X-D3(BJ)'s orbitals in that basis, with their binding energies from PySCF's G₀W₀ (density-fitted, by analytic continuation), and with no level moved. Each estimates a band of the photoelectron spectrum, without spin–orbit coupling, though beyond about 20 eV a real band often breaks up into satellites. Levels that DFT puts deeper than 40 eV only keep DFT's energies, and are marked so. A level's make-up is Löwdin's, in the free atoms' orbitals.", "dipole_and_polarisability": "ωB97M-V without its VV10 term, in PySCF, with all electrons in x2c-TZVPPall and diffuse functions. The polarisability is the electronic part alone, from the dipole in small static fields."}, "checks_against_measurements": ["On 1 measured peak cross section of a transition metal's compound, BEB on Hartree–Fock's levels is off by 0.30 Å² (2.0%), but that is too few to judge. BEB on G₀W₀'s levels is off by 9.7%.", "The rates, and the cross sections away from the peak, aren't checked.", "On 23 measured first photoelectron bands of transition metals' compounds (mostly closed shells), G₀W₀ is off by a mean of 0.25 eV (2.6%) and at most 0.7 eV, which passes the limit of 5% that was set beforehand. Their deeper levels aren't checked.", "On 16 measured polarisabilities (of hydrides, halides, three metallocenes and OsO4), ωB97M-V is off by a mean of 0.31 Å³ (3.6%), which passes the limit of 6% that was set beforehand, as do its trends. It had no case like this one, so this counts as unchecked."], "vertical_ionisation_energy_eV": {"ωB97M-V": 10.85, "PBE0-D3(BJ)": 10.22, "r²SCAN-D4": 9.83, "B2GP-PLYP-D3(BJ)": 10.61}, "Hartree–Fock_orbitals_[binding_eV,kinetic_eV,electrons]": [[11.7, 22.8, 2, "moved to the ionisation energy"], [12.0, 22.6, 10], [12.7, 24.2, 4], [12.7, 40.3, 2], [13.1, 23.3, 2], [15.2, 35.2, 4], [15.6, 29.5, 2], [16.4, 27.9, 4], [18.7, 31.1, 4], [19.4, 27.7, 2], [23.6, 38.8, 2], [27.4, 36.8, 4], [27.9, 16.8, 4], [28.3, 14.7, 2], [34.9, 45.7, 2], [36.6, 35.4, 6], [61.6, 24.3, 2], [307.4, 435.9, 6], [425.6, 601.9, 2]], "BEB_cross_section_Å²": {"12 eV": 0.161, "15 eV": 2.76, "20 eV": 7.87, "30 eV": 15.1, "50 eV": 21.2, "70 eV": 22.6, "100 eV": 22.0, "200 eV": 17.3, "500 eV": 10.1, "1000 eV": 6.11}, "its_peak": {"eV": 74, "Å²": 22.6}, "BEB_rate_coefficient_for_Maxwellian_electrons_m³_per_s": {"kT = 2 eV": {"value": 3.6e-16, "with_the_methods'_highest_and_lowest_ionisation_energies": [3.6e-16, 4.3e-16]}, "kT = 3 eV": {"value": 3.6e-15, "with_the_methods'_highest_and_lowest_ionisation_energies": [3.6e-15, 4e-15]}, "kT = 5 eV": {"value": 2.7e-14, "with_the_methods'_highest_and_lowest_ionisation_energies": [2.7e-14, 2.9e-14]}, "kT = 10 eV": {"value": 1.5e-13, "with_the_methods'_highest_and_lowest_ionisation_energies": [1.5e-13, 1.5e-13]}}, "on_G₀W₀'s_levels": {"G₀W₀_levels_[binding_eV,kinetic_eV,electrons,make-up]": [[11.2, 23.6, 8, "94% Cl 3p"], [11.4, 22.4, 4, "89% Cl 3p"], [11.6, 40.3, 2, "48% N 2p, 20% H 1s"], [11.8, 24.2, 4, "85% Cl 3p"], [12.2, 23.5, 2, "88% Cl 3p"], [14.4, 35.3, 4, "51% C 2p, 29% H 1s"], [14.7, 30.2, 2, "58% C 2p, 40% H 1s"], [15.5, 28.5, 4, "60% C 2p, 34% H 1s"], [17.4, 32.1, 4, "48% C 2p, 23% H 1s"], [17.8, 27.6, 2, "48% C 2p, 24% N 2p"], [21.3, 39.7, 2, "36% H 1s, 25% C 2s"], [23.5, 17.2, 4, "87% Cl 3s"], [23.6, 14.8, 2, "86% Cl 3s"], [24.3, 37.2, 4, "45% C 2s, 27% H 1s"], [30.2, 47.5, 2, "41% N 2s, 24% C 2s"], [33.0, 35.2, 6, "94% Y 4p"], [54.5, 24.5, 2, "98% Y 4s", "DFT's"], [281.4, 435.5, 6, "99% C 1s", "DFT's"], [394.4, 601.4, 2, "100% N 1s", "DFT's"]], "BEB_cross_section_Å²": {"12 eV": 0.597, "15 eV": 3.95, "20 eV": 9.82, "30 eV": 17.9, "50 eV": 24.4, "70 eV": 25.6, "100 eV": 24.6, "200 eV": 19.2, "500 eV": 11.1, "1000 eV": 6.69}, "its_peak": {"eV": 71, "Å²": 25.6}, "BEB_rate_coefficient_for_Maxwellian_electrons_m³_per_s": {"kT = 2 eV": 5.4e-16, "kT = 3 eV": 5e-15, "kT = 5 eV": 3.4e-14, "kT = 10 eV": 1.8e-13}, "agreement": "Its first level, at 11.01 eV, is 1% above ωB97M-V's vertical ionisation energy without its spin–orbit shift. Its peak is 13% above that on Hartree–Fock's levels, and its rate at kT = 3 eV is 37% above theirs."}, "in_ωB97M-V": {"dipole_moment_D": 5.82, "mean_polarisability_Å³": 18.5}, "atoms_in_ωB97X-D3(BJ)_Å": "Y 0.000 0.000 0.000; Cl -0.107 -2.256 0.992; Cl 1.412 1.705 1.089; Cl -1.884 0.755 -1.400; C 2.748 -1.018 -1.178; N 1.492 -0.525 -1.777; C 0.868 -1.565 -2.616; C 1.731 0.705 -2.557; H 3.174 -0.239 -0.529; H 2.538 -1.912 -0.573; H 3.481 -1.276 -1.963; H -0.082 -1.187 -3.021; H 0.665 -2.456 -2.004; H 1.533 -1.844 -3.452; H 2.160 1.476 -1.901; H 2.429 0.509 -3.390; H 0.777 1.070 -2.963", "run_times": ["ωB97X-D3(BJ) relaxations of a neutral species, with its vibrations, and its single points in four functionals and with spin–orbit coupling, and its ions at that structure, its Hartree–Fock orbitals and its dipole in small fields, in PySCF (17 atoms): 984 s on 8 vCPUs (AMD EPYC).", "ωB97X-D3(BJ) single points of a neutral and its cation, with the neutral's Hartree–Fock orbitals and G0W0 levels, in PySCF (17 atoms): 258 s on 8 vCPUs (AMD EPYC)."]}